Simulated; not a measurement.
{"formula": "KNaCdSnS4", "space_group": "I-4", "property": "effective masses", "method": {"name": "r²SCAN+rVV10 without spin–orbit coupling or phonons, as the bare bands' conductivity masses, averaged over each edge's carriers at 300 K", "program": "The DFT code and BoltzTraP2 26.3.1", "known_error": "In our tests against HSE06 with spin–orbit coupling, r²SCAN's mean masses were 8% off for the electrons of 12 semiconductors and 13% off for the holes of nine, which were mostly too light."}, "notes": ["A carrier's mass is the harmonic mean over directions.", "The distance to the next band is the least at one k-point, among the states within 0.1 eV of the edge.", "The remaining notes are on the crystal's structure and ground state.", "The gap in r²SCAN+rVV10 is typically 20 to 30% too narrow, by our tests."], "values": {"electron_mass_mₑ": 0.32, "electron_masses_by_direction_mₑ": {"in the ab plane": 0.31, "along c": 0.35}, "electron_density_of_states_mass_mₑ": 0.31, "effective_density_of_conduction_states_at_300_K_per_cm3": 4.3e+18, "conduction_bottom_at": "Γ", "distance_to_the_next_conduction_band_eV": 1.66, "hole_mass_mₑ": 1.3, "hole_masses_by_direction_mₑ": {"in the ab plane": 2.3, "along c": 0.7}, "hole_density_of_states_mass_mₑ": 1.4, "effective_density_of_valence_states_at_300_K_per_cm3": 4.4e+19, "valence_top_at": "Γ", "distance_to_the_next_valence_band_eV": 0.41}, "structure": {"cell": {"a": 7.009, "c": 8.46}, "sites": [["K", "2a", 0, 0, 0], ["Na", "2c", 0, 0.5, 0.25], ["Cd", "2d", 0, 0.5, 0.75], ["Sn", "2b", 0, 0, 0.5], ["S", "8g", 0.193, 0.2157, 0.6504]], "relaxed_in": "r²SCAN+rVV10", "starting_structure": "a calculated one from the Open Quantum Materials Database"}, "ground_state": {"method": "r²SCAN+rVV10", "program": "dft", "energy_above_hull_meV_per_atom": 11, "magnetic_order": "none"}, "run_times": {"this_property": ["r²SCAN+rVV10 single point with band energies, 2 runs (8 atoms, 4×4×4 k-mesh): 16 s (bands at 46 k-points) and 18 s (bands at 49 k-points) on 4 vCPUs (Intel Xeon).", "r²SCAN+rVV10 single point with band energies, 4 runs (8 atoms, 4×4×4 k-mesh): from 6 s (bands at 180 k-points) to 12 s (bands at 320 k-points) on 16 vCPUs, summing to 36 s.", "BoltzTraP2, band interpolation and Boltzmann transport (8 atoms, 4 bands, 361 irreducible k-points): 13 s on 4 vCPUs (AMD EPYC).", "Together these used 13 vCPU-minutes."]}}